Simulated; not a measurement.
{"formula": "MgHf3N4", "space_group": "Pm-3m", "property": "surface energy and work function", "of": {"face": "(2 1 0)", "terminations": ["Hf2N2, with MgHfN2 at 1.00 Å beneath it as cut", "MgHfN2, with Hf2N2 at 1.00 Å beneath it as cut"]}, "method": {"name": "r²SCAN on a slab", "program": "dft", "known_error": "In our r²SCAN tests, work functions were 0.2 eV too low on average and up to 0.7 (37 faces of 16 crystals), and five elements' mean surface energies within 21% of measurement; compounds' are untested."}, "notes": ["The surface stress is rough: in our test on one face of a metal, it went from 0.8 to 1.9 N/m with the mesh and the thickness.", "The cut breaks 22.2 Hf–Hf (3.17 Å), 20.0 Hf–N (2.24 Å) and 6.7 Mg–N (2.24 Å) bonds per nm², for the two new faces together.", "The slab's two sides differ, so its energy and stress are their means, and any pair of numbers is in the order of the terminations.", "The slab is bare and stoichiometric. A learned potential (PET-OMat) chose its cut and starting positions, from which r²SCAN relaxed it, with its middle held. A reconstruction may have been missed, and no other thickness was tried.", "The values leave out spin–orbit coupling."], "caution": "Some of these results are doubtful; see the notes after them.", "values": {"mean_surface_energy_J_per_m2": 2.41, "work_function_eV": [2.35, 2.52], "mean_tensile_surface_stress_averaged_over_directions_N_per_m": 2.1, "outer_atoms_move_out_from_slab_middle_A": [{"Hf": -0.15, "N": -0.01}, {"Mg": -0.07, "N": {"least": -0.09, "greatest": 0.04}, "Hf": -0.13}]}, "structure": {"cell": {"a": 4.486}, "sites": [["Mg", "1a", 0, 0, 0], ["Hf", "3c", 0, 0.5, 0.5], ["N", "1b", 0.5, 0.5, 0.5], ["N", "3d", 0.5, 0, 0]], "relaxed_in": "r²SCAN", "starting_structure": "a calculated one from the Alexandria database", "slab": {"atoms": 48, "thickness_A": 12.0, "surface_cell": {"a": 4.49, "b": 10.03, "gamma": 90.0}}}, "ground_state": {"method": "r²SCAN", "program": "dft", "energy_above_hull_meV_per_atom": 0, "magnetic_order": "none"}, "notes_on_the_results": {"notes": ["The final run, on a finer mesh than the relaxation's, leaves forces of up to 0.11 eV/Å, so the moves are rough.", "Another cut of this face gives 2.52 J/m², as the mean of its two sides."]}, "run_times": {"this_property": ["The learned potential PET-OMat, first guess at the structure, which DFT may not use (8 atoms): 11 s on 4 vCPUs (AMD EPYC).", "The learned potential PET-OMat, screening and relaxations of candidate slabs, 3 runs (at most 112 atoms): from 35 s (1 face) to 55 s (7 faces) on 16 vCPUs (AMD EPYC), summing to 2.1 min.", "r²SCAN relaxation in a fixed cell (24 atoms, 81 k-points, cell with vacuum, 5 steps): 38 s on 4 vCPUs (Intel Xeon 6975P-C).", "r²SCAN single point (24 atoms, 169 k-points, cell with vacuum): 28 s on 16 vCPUs (Intel Xeon).", "r²SCAN single point (8 atoms, 2,535 k-points): 13 s on 4 vCPUs (Intel Xeon 6975P-C).", "r²SCAN relaxation in a fixed cell, 3 runs (cell with vacuum): from 50 s (32 atoms, 54 k-points, 6 steps) to 2.4 min (48 atoms, 36 k-points, 7 steps) on 16 vCPUs (AMD EPYC), summing to 4.6 min.", "r²SCAN single point, 3 runs (cell with vacuum): from 58 s (32 atoms, 117 k-points) to 1.9 min (48 atoms, 78 k-points) on 16 vCPUs (AMD EPYC), summing to 4.4 min.", "r²SCAN single point, 2 runs (8 atoms): 46 s (2,457 k-points) and 48 s (2,574 k-points) on 4 vCPUs (AMD EPYC).", "Together these used 3.2 vCPU-hours.", "These runs were for 4 cuts of its faces together."]}}